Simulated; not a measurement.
{"formula": "SrHgAs2O7", "space_group": "P-1", "property": "electric field gradients and quadrupole couplings", "method": {"name": "r²SCAN", "program": "dft", "known_error": "These runs use's own PAW data, which differ from the ground state's."}, "notes": ["The gradients are for atoms at rest. Vzz is the tensor's principal value of largest size. A coupling is the size of eQVzz/h, for the isotope's tabulated quadrupole moment Q (Stone, IAEA, INDC(NDS)-0833, 2021). A site's number counts its element's sites in the structure's order.", "Spin–orbit coupling is left out, which can move the gradients at and beside Hg. In our tests it moved some heavy elements' by next to nothing, and Bi's in Bi₂Se₃ by over half.", "We haven't compared a gradient at Hg with measurement, so the known error doesn't cover it.", "The remaining notes are on the crystal's structure and ground state.", "The gap in r²SCAN is typically 20 to 30% too narrow, by our tests."], "caution": "Some of these results are doubtful; see the notes after them.", "values": {"sites": {"Sr": {"Vzz_1e21_V_per_m2": 6.84, "asymmetry": 0.9, "isotope": "87Sr", "quadrupole_coupling_size_MHz": 50.5, "highest_NQR_line_MHz": 7.83}, "Hg": {"Vzz_1e21_V_per_m2": 21.1, "asymmetry": 0.57, "Vzz_axis": "at 83° to its shortest bond (to O)", "isotope": "201Hg", "quadrupole_coupling_size_MHz": 198, "highest_NQR_line_MHz": 104}, "As1": {"Vzz_1e21_V_per_m2": 14.8, "asymmetry": 0.34, "isotope": "75As", "quadrupole_coupling_size_MHz": 111, "highest_NQR_line_MHz": 56.6}, "As2": {"Vzz_1e21_V_per_m2": 15.2, "asymmetry": 0.14, "isotope": "75As", "quadrupole_coupling_size_MHz": 114, "highest_NQR_line_MHz": 57.4}, "O1": {"Vzz_1e21_V_per_m2": 12.2, "asymmetry": 0.32, "isotope": "17O", "quadrupole_coupling_size_MHz": 7.57, "highest_NQR_line_MHz": 2.23}, "O2": {"Vzz_1e21_V_per_m2": 12.5, "asymmetry": 0.31, "isotope": "17O", "quadrupole_coupling_size_MHz": 7.72, "highest_NQR_line_MHz": 2.27}, "O3": {"Vzz_1e21_V_per_m2": 13.4, "asymmetry": 0.3, "isotope": "17O", "quadrupole_coupling_size_MHz": 8.32, "highest_NQR_line_MHz": 2.45}, "O4": {"Vzz_1e21_V_per_m2": 12.6, "asymmetry": 0.07, "isotope": "17O", "quadrupole_coupling_size_MHz": 7.81, "highest_NQR_line_MHz": 2.34}, "O5": {"Vzz_1e21_V_per_m2": 14.0, "asymmetry": 0.6, "isotope": "17O", "quadrupole_coupling_size_MHz": 8.68, "highest_NQR_line_MHz": 2.46}, "O6": {"Vzz_1e21_V_per_m2": 12.7, "asymmetry": 0.53, "isotope": "17O", "quadrupole_coupling_size_MHz": 7.85, "highest_NQR_line_MHz": 2.24}, "O7": {"Vzz_1e21_V_per_m2": 12.9, "asymmetry": 0.57, "isotope": "17O", "quadrupole_coupling_size_MHz": 7.97, "highest_NQR_line_MHz": 2.27}}}, "structure": {"cell": {"a": 5.822, "b": 7.292, "c": 7.545, "alpha": 101.49, "beta": 89.76, "gamma": 98.96}, "sites": [["Sr", "2i", 0.1826, 0.2719, 0.4383], ["Hg", "2i", 0.189, 0.1736, 0.9066], ["As", "2i", 0.2912, 0.6678, 0.8792], ["As", "2i", 0.3152, 0.7755, 0.3174], ["O", "2i", 0.0859, 0.8065, 0.8655], ["O", "2i", 0.1089, 0.9141, 0.3235], ["O", "2i", 0.2192, 0.4488, 0.7621], ["O", "2i", 0.2583, 0.6308, 0.4622], ["O", "2i", 0.2896, 0.6237, 0.1011], ["O", "2i", 0.4107, 0.1085, 0.6588], ["O", "2i", 0.4399, 0.2239, 0.153]], "relaxed_in": "r²SCAN", "starting_structure": "a calculated one from the Materials Project"}, "ground_state": {"method": "r²SCAN", "program": "dft", "energy_above_hull_meV_per_atom": 0, "magnetic_order": "none"}, "notes_on_the_results": {"notes": ["Where the asymmetry is near 1, Vzz's sign and axis say little."]}, "run_times": {"this_property": ["r²SCAN single point with electric field gradients (22 atoms, 140 k-points): 85 s on 4 vCPUs (Intel Xeon)."]}}